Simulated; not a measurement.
{"formula": "Ra2(NO3)(OH)3", "space_group": "P-62m", "property": "spin–orbit splittings at the band edges", "method": {"name": "r²SCAN with spin–orbit coupling", "program": "dft", "known_error": "In our tests on 11 semiconductors with no atom heavier than tellurium, r²SCAN's split-off energies were typically 5% under the measured ones (in Carrier and Wei, arXiv:cond-mat/0403409), while its gaps are usually too narrow, and its spin splittings have had only one test against measurement (Sakano et al., arXiv:1205.3005)."}, "notes": ["The bands, and so the gap, were made self-consistent with spin–orbit coupling, with no atom moved.", "The remaining notes are on the crystal's structure and ground state.", "Nearly all the compounds of Ra from which the hull is built are copies of like elements' compounds, so a missing competing phase is likelier than usual.", "The gap in r²SCAN is typically 20 to 30% too narrow, by our tests.", "With spin–orbit coupling a gap in r²SCAN is usually too narrow, so it needn't be nearer the real one than the gap without."], "values": {"r²SCAN_gap_without_the_coupling_eV": 3.01, "r²SCAN_gap_with_the_coupling_eV": 2.86, "valence_top_at": "A", "conduction_bottom_at": "A", "valence_spin_splitting_meV": 0, "valence_spin_splitting_coefficient_α_eV_Å": "under 0.05", "conduction_spin_splitting_meV": 0, "conduction_spin_splitting_coefficient_α_eV_Å": "under 0.05"}, "structure": {"cell": {"a": 7.114, "c": 3.939}, "sites": [["Ra", "2c", "1/3", "2/3", 0], ["N", "1a", 0, 0, 0], ["H", "3g", 0.3088, 0, 0.5], ["O", "3f", 0.8238, 0, 0], ["O", "3g", 0.4445, 0, 0.5]], "relaxed_in": "r²SCAN", "starting_structure": "a guess, made by putting other elements into another crystal's structure, with its cell estimated from like compounds, by learned potentials and a fit to DFT's volumes"}, "ground_state": {"method": "r²SCAN", "program": "dft", "energy_above_hull_meV_per_atom": 0, "magnetic_order": "none"}, "notes_on_the_results": {"notes": ["Without the coupling, the valence edge at A has three levels within 544 meV. With it, the second pair of levels there lies 486 meV lower than the first, and the third 1.01 eV lower. The closest fit to one threefold level has a split-off energy of 652 meV. That doesn't count as a value, since levels so far apart may be unrelated, and fit by chance.", "Without the coupling, the conduction edge isn't a threefold level that lies clear of the other bands, so it gets no split-off energy.", "Spins at the valence edge: the band's two branches lie within 1 meV of each other. Near A they have no splitting that is linear in k, or one with a coefficient under 0.05 eV Å.", "Spins at the conduction edge: the band's two branches lie within 1 meV of each other. Near A they have no splitting that is linear in k, or one with a coefficient under 0.05 eV Å."]}, "run_times": {"this_property": ["r²SCAN+SOC single point with band energies (12 atoms, 96 k-points, with a search for the band edges over many further k-points): 76 s on 16 vCPUs (Intel Xeon)."]}}